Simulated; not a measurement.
{"title": "Selective deposition: Ru(chd)(CO)₃ [tricarbonyl(1,3-cyclohexadiene)ruthenium] on a layer of the inhibitor Si(nPr)(OMe)₃ [trimethoxy(propyl)silane] on amorphous SiO₂ with 4.1 OH per nm²", "layer": {"each_molecule_binds_by": "Si(nPr)(OMe)₃ + H* → SiC₅H₁₃O₂* + CH₄O", "molecules_in_the_full_cell": 4, "molecules_per_nm2": 2.8, "note": "The layer is taken as given here, whether or not it would form and last at a process's temperature."}, "notation": "A star marks what is bound to the surface, and an inhibitor's group is written as its formula in square brackets.", "series": [{"series": "Selective deposition: Ru(chd)(CO)₃ [tricarbonyl(1,3-cyclohexadiene)ruthenium] on a layer of Si(nPr)(OMe)₃ [trimethoxy(propyl)silane] on each surface", "what_changes": "the surface"}, {"series": "Selective deposition: each precursor on a layer of Si(nPr)(OMe)₃ [trimethoxy(propyl)silane] on amorphous SiO₂ with 4.1 OH per nm²", "what_changes": "the precursor"}, {"series": "Selective deposition: Ru(chd)(CO)₃ [tricarbonyl(1,3-cyclohexadiene)ruthenium] on a layer of each inhibitor on amorphous SiO₂ with 4.1 OH per nm²", "what_changes": "the inhibitor"}], "method": {"slab": "The slab was cut from a glass that the learned potential PET-MAD-S 1.6 quenched from the melt, and that r²SCAN+rVV10 relaxed to zero stress. Its lower part is held, and the cut bonds there are capped with H or OH. That potential chose which silanols to condense, and annealed the top, and r²SCAN+rVV10 then chose among several forms. Learned potentials proposed the layer's packing. For this record DFT relaxed all but the 34 held atoms of the slab's 181 (Si₃₃C₂₀H₆₀O₆₈), in a periodic cell of 12.05 by 12.04 Å at 91° (1.45 nm²) that is 32.5 Å high. Those atoms and that height are the full layer's.", "dft": "Plane-wave PAW DFT, with a cutoff of 540 eV (around which the plane waves fade out), the Γ point alone, Gaussian smearing of 0.01 eV and a dipole correction. Each gas is one molecule in a box, at the same cutoff. Structures were converged on r²SCAN+rVV10's own forces, to 0.05 eV/Å, or at worst 0.1, unless a doubt says otherwise, by our optimiser, in which a learned potential only chooses the next point. Each energy is then a single point with a search for lower electronic states, magnetic ones included. The values in HSE06-D3(BJ), optB88-vdW, rev-vdW-DF2 and ωB97M-V are such single points on r²SCAN+rVV10's structures, and not those methods' own minima or saddles.", "search": "The structures were proposed by the potential PET-MAD (PET-MAD-S 1.6, learned from r²SCAN without spin), with D3(BJ) added. For binding, the whole precursor was dropped on the layer from up to 30 starts, and the lowest were briefly annealed with the layer. A reaction's own start counts as bound too, unless the potential's way in to it has a hump that would hinder it. A lower start behind such a hump is noted, or listed as a reaction if it binds by over 1.8 eV. Each search's energies count from the lowest, in DFT, of a few forms of the layer alone, among them any lower one that it had itself made. These reactions were searched, unless a note says otherwise: the sort that is fastest on the clean face and up to two others, at the roomiest places that the layer leaves, and the likeliest of a few sorts of attack on the inhibitor. For each, the precursor was lowered into the layer from up to 30 starts, held with its bonds half made, and annealed. The lowest structures were climbed to saddles, or scanned along those bonds. Where the top was low, the precursor was also drawn back out by stages, to look for a higher point on its way in. DFT then converged the best path's top and its products, but didn't follow the path between them. A saddle has a negative curvature in DFT along the reacting bonds, and may have soft unstable motions besides. Where none was reached, the top is a structure that springs held, without the springs' energy, which can lie above or below the true saddle. Where the way in has a top too, the values are for the one whose free energy at 500 K is estimated to be higher, and each rate takes whichever is higher by its own method and temperature. A second learned potential also annealed some of the best structures, and its structure is used where DFT found that clearly lower. A lower pose or path, or another reaction altogether, may exist.", "states": "All of these are r²SCAN+rVV10's, unless a key names another method. An atom's number is its place in the cell, and a bonded neighbour is any atom within about 1.3 times the sum of the covalent radii, which at a saddle can be a mere contact. Energies count from the surface before the step, with any arriving gas far away. A slab's gap and edges are those of the whole thin slab at its k-points, surface states and underside included, so they aren't the material's own. The dipole is the whole cell's, and is positive where its positive end is on top. The room above a site is the mean distance to the inhibitors' nearest heavy atom from points 1.5, 3 and 4.5 Å above it, each counted up to 6 Å. Positions are those of the precursor and the atoms that hold it, with the vacuum along +z.", "rates": "Rates are by transition-state theory, from each named method's energies on r²SCAN+rVV10's structures, with a value for each temperature. The spread is the range of the methods' logarithms. rev-vdW-DF2 and optB88-vdW are close kin, so their agreement shows little. Gases are ideal, with their translation, rigid rotation, symmetry number and spin. Calculated vibrations are r²SCAN+rVV10's harmonic ones, of the whole molecule and of the surface's light atoms that it engages. A small imaginary one counts as real, and any under 50 cm⁻¹ is raised to that. Estimated vibrations come from a rule of ours, which turns a gas's rigid motions into soft vibrations and is fitted to calculated ones, so their prefactors are only typical ones. On 919 calculated states, most of them outside that fit, it misses the free energy's thermal part by 12% on average (about 13-fold in a rate at 280 °C), and by far more with bulky ligands, so it's shifted to match a like calculated state where there is one. For a bulky precursor that is bonded or reacting on an insulator's layer, that shift instead comes from fits of ours to how tightly its structure is held, made on about 4,000 calculated states. With each face left out in turn, they miss those states' thermal part by 5% on average (about threefold in a rate at 250 °C). They're less sure in the most crowded states, and at a top that is no saddle. Every site is taken to cover 0.2 nm², to match the calculated one, to ignore its neighbours and to trap each molecule that strikes it while it's empty. Desorption follows from that by detailed balance. “At once” marks a constant over kT/h, about 10¹³ s⁻¹, where this theory fails and no spread is given. A reaction's rate is how fast an unreacted site is converted for good, if that were its only reaction. A product can fall back until its by-product leaves, or until a further step uses it up, which is assumed to take a second. Only the time that a site spends unreacted is counted, so a rate can exceed that step's. The rate includes the wait for a molecule, so it can't exceed the collisions, and methods that all reach that limit may still differ on the barrier. Tunnelling, other conformers and a weakly bound molecule's free gliding are left out, so the spread isn't the whole error. These are single steps on an ideal face, and not rates of growth."}, "known_errors": ["This method's transition states missed our check against measurements: r²SCAN+rVV10 put 18 of 19, mostly of small molecules on silicon and metals, lower against the gas than experiments do, and was off by 0.38 eV on average (76% of their mean size, or 3.7 decades in a rate at 250 °C), and rev-vdW-DF2 by 0.30 eV (59%). A second check judged r²SCAN+rVV10's mean errors by pass marks that we fixed beforehand. Its measurements are mostly of small molecules, and its desorptions mostly of weakly bound ones, near 200 K. The 55 free-energy barriers to desorption from metals were 22% off, mostly too high, which passes, but is no better than guessing one value for all (rev-vdW-DF2 was 30% off, mostly too low, and misses). Without Au and Ag r²SCAN+rVV10's error is 32%, which would miss. The 31 on bare oxides and graphite were 18% off, which passes (rev-vdW-DF2 was 29% off, and misses). The 20 prefactors of desorption were 1.5 decades off, mostly too high, which only just passes, but is no better than guessing one value for all. The 16 free-energy barriers to a first reaction on metals were 26% off, mostly too low, which misses (rev-vdW-DF2 was 26% off, mostly too low, and misses). The 14 free-energy barriers to a layer's decomposition on metals were 51% off, mostly too high, which misses, and is no better than guessing one value for all (rev-vdW-DF2 was 50% off, and misses). The worst was four times too high, in a perfect layer that left its fragments no free site, and 3 more layers gave no value. The 10 chances that a precursor reacts at a collision were 4.2 decades off, too high in 8, which misses, and is no better than guessing one value for all (rev-vdW-DF2 was 4.0 decades off, too high in 8, and misses). About half of those references are our estimates from the dose that saturates a face, whereas the calculation is for its best site. The 12 chances that H₂ or CH₄ reacts at a collision with a metal were 1.6 decades off, too high in 12, which passes (rev-vdW-DF2 was 1.0 decades off, too high in 10, and passes). The 43 full layers' densities were 27% off, which misses. On metals the outcome was right for 42 of 43 molecules that react on heating, and 18 of 27 that leave whole, which misses. Another 5 of its slowest cases hadn't ended. No rate was checked for a precursor of Mo, Ru or Hf, on a native oxide, or for any precursor on a layer.", "The layer is one packing in a small periodic cell, on an ideal slab, and a missing molecule repeats in every cell. A real layer has a range of gaps, and boundaries and dirt, and can spread aside to make room. A co-reactant can also change it, as by hydrolysing a silane's remaining ligands. So these numbers don't say whether a real film grows. No barrier in a layer has been checked against a measurement.", "Forty cases on layers were searched again, from another seed and with twice the effort. In r²SCAN+rVV10, 76 bound states moved by 0.06 eV on average (5% of the binding), and three were lower by 0.2 to 0.9 eV. 126 reactions' tops moved by 0.15 eV (13% of their mean distance from the gas's level): 12 were lower by 0.2 to 1.3 eV, and 14 higher by 0.2 to 1.0. So the fastest rate at 250 °C moved over a hundredfold on 17 of 75 faces. Both searches share their potentials and their rules for sites, and can miss the same path.", "Outside the rates, energies are electronic ones, extrapolated to no smearing, with no zero-point, thermal or entropy terms and no spin–orbit coupling. They hold for this slab and coverage, and the slab's size wasn't varied for this case.", "These are calculated steps on ideal slabs, and no forecast of whether or where a film grows, even where the methods agree. A rule that we built on such steps called 22 of 50 published cases of selective deposition rightly (44%), where always saying “no selectivity” gets 25.", "The SiO₂ slab isn't in its lowest form. The values here count from the slab as it was prepared, unless they say otherwise."], "doubts": ["This is one patch of 1.5 nm² of one glass, whose sites differ from each other and from other patches'. It has strained small rings, and hollows about 5 Å deep."], "on_the_full_layer": {"the_layer_alone": {"room_above_the_roomiest_site_Å": 2.5, "gap_eV": {"r²SCAN+rVV10": 5.31, "HSE06-D3(BJ)": 6.31}, "band_edges_from_the_vacuum_eV": {"r²SCAN+rVV10": {"highest_filled": -6.47, "lowest_empty": -1.16}, "HSE06-D3(BJ)": {"highest_filled": -7.2, "lowest_empty": -0.89}}, "dipole_e_Å": 0.1}, "binding": {"value": {"quantity": "adsorption energy of the whole precursor, which is negative where it binds", "eV": {"r²SCAN+rVV10": -0.6, "HSE06-D3(BJ)": -0.6, "optB88-vdW": -0.78, "rev-vdW-DF2": -0.53, "ωB97M-V": -0.66}, "agreement": "The slab's 5 methods with dispersion agree on the sign, and span 0.25 eV, or 42% of r²SCAN+rVV10's value."}, "held_by": "no bond or hydrogen bond, going by distances", "shortest_distances_Å": {"its H to an inhibitor's O": 2.51}, "height_of_its_Ru_above_the_undisturbed_layer's_highest_heavy_atom_Å": 2.1, "bader_charge_of_the_bound_molecule_e": -0.01}, "reactions": [{"sort": "loss of its CO to the gas", "equation": "Ru(chd)(CO)₃ → Ru(chd)(CO)₂* + CO"}, {"sort": "addition of the face's O–H to its chd ligand and its Ru", "equation": "O–H* + Ru(chd)(CO)₃ → O–Ru(CO)₃(chd·H)*"}, {"sort": "an attack at a lone pair of the inhibitor's O", "equation": "[C₅H₁₃O₂Si]* + Ru(chd)(CO)₃ → [C₅H₁₃O₂Si]Ru(chd)(CO)₂* + CO", "outcome": "DFT converged a saddle. On the way in between the inhibitors, the potential found no hump that lay above both its own top of the reaction and a level 1.1 eV under the gas.", "doubts": ["Some of these results are doubtful; see the notes after them."], "values": [{"quantity": "energy of the saddle, from the layer and the gas apart", "eV": {"r²SCAN+rVV10": 1.41, "HSE06-D3(BJ)": 1.45, "optB88-vdW": 1.16, "rev-vdW-DF2": 1.51, "ωB97M-V": 1.14}, "agreement": "The slab's 5 methods with dispersion agree on the sign, and span 0.37 eV, or 26% of r²SCAN+rVV10's value."}, {"quantity": "barrier, from the bound precursor to the saddle", "eV": {"r²SCAN+rVV10": 2.02, "HSE06-D3(BJ)": 2.05, "optB88-vdW": 1.94, "rev-vdW-DF2": 2.04, "ωB97M-V": 1.8}, "agreement": "The slab's 5 methods with dispersion span 0.25 eV, or 12% of r²SCAN+rVV10's value."}, {"quantity": "reaction energy with all the products on the surface, from the layer and the gas apart", "eV": {"r²SCAN+rVV10": 1.11, "HSE06-D3(BJ)": 1.11, "optB88-vdW": 0.84, "rev-vdW-DF2": 1.21, "ωB97M-V": 0.73}, "agreement": "The slab's 5 methods with dispersion agree on the sign, and span 0.48 eV, or 43% of r²SCAN+rVV10's value."}, {"quantity": "reaction energy with its last product in the gas, from the layer and the gas apart", "eV": {"r²SCAN+rVV10": 1.24, "HSE06-D3(BJ)": 1.23, "optB88-vdW": 1.02, "rev-vdW-DF2": 1.31, "ωB97M-V": 0.87}, "agreement": "The slab's 5 methods with dispersion agree on the sign, and span 0.44 eV, or 35% of r²SCAN+rVV10's value."}], "states": [{"state": "the reaction's top", "energy_eV": 1.41, "lengths_Å": {"Ru182–O178": 2.92, "Ru182–C197": 3.03}, "height_of_its_Ru_above_the_undisturbed_layer's_highest_heavy_atom_Å": 1.0, "bonded_neighbours_Å": {"O178": "C177 1.43, Si161 1.63", "Ru182": "C201 1.87, C199 1.87, C185 2.11, C186 2.17, C187 2.22, C188 2.29", "C197": "O198 1.13"}, "bader_charges_e": {"O178": -1.42, "Ru182": 0.79, "C197": 1.16}, "gap_eV": {"r²SCAN+rVV10": 2.63, "HSE06-D3(BJ)": 3.49}, "dipole_e_Å": -0.55}, {"state": "the products on the surface", "energy_eV": 1.11, "lengths_Å": {"Ru182–O178": 2.43, "Ru182–C197": 4.15}, "height_of_its_Ru_above_the_undisturbed_layer's_highest_heavy_atom_Å": 0.5, "bonded_neighbours_Å": {"O178": "C177 1.44, Si161 1.66", "Ru182": "C201 1.87, C199 1.87, C185 2.11, C186 2.18, C187 2.22, C188 2.26", "C197": "O198 1.13"}, "bader_charges_e": {"O178": -1.4, "Ru182": 0.84, "C197": 1.21}, "gap_eV": {"r²SCAN+rVV10": 3.15, "HSE06-D3(BJ)": 3.86}, "dipole_e_Å": -0.63}, {"state": "the surface without what leaves", "energy_eV": 1.24, "lengths_Å": {"Ru182–O178": 2.42}, "height_of_its_Ru_above_the_undisturbed_layer's_highest_heavy_atom_Å": 0.5, "bonded_neighbours_Å": {"O178": "C177 1.44, Si161 1.65", "Ru182": "C201 1.87, C199 1.87, C185 2.11, C186 2.18, C187 2.22, C188 2.25"}, "bader_charges_e": {"O178": -1.41, "Ru182": 0.84}, "gap_eV": {"r²SCAN+rVV10": 3.15, "HSE06-D3(BJ)": 3.82}, "dipole_e_Å": -0.63}], "positions_Å": {"the reaction's top": "Si161 11.73 5.49 17.74; C177 9.65 3.82 17.71; O178 10.83 4.29 18.38; Ru182 10.18 4.63 21.21; C183 9.88 2.89 23.72; C184 8.81 3.98 23.82; C185 8.48 4.54 22.45; C186 8.26 3.63 21.34; C187 9.24 2.62 21.27; C188 10.24 2.60 22.27; H189 9.52 1.96 24.18; H190 10.78 3.17 24.26; H191 7.89 3.59 24.27; H192 9.15 4.80 24.46; H193 7.85 5.43 22.47; H194 7.49 3.74 20.59; H195 9.32 1.99 20.39; H196 11.07 1.91 22.13; C197 12.79 3.21 20.63; O198 13.58 2.87 21.37; C199 11.51 5.36 22.32; O200 12.19 5.79 23.15; C201 9.53 6.28 20.62; O202 9.01 7.29 20.45"}, "notes_on_the_results": {"doubts": ["Its saddle wasn't followed down to the reactants and the products."]}}], "rates": {"celsius": [150, 250, 350], "gas_pressure_Pa": 10, "log10_collisions_with_a_site_per_second": [4.2, 4.2, 4.1], "the_whole_molecule": {"vibrations": "estimated", "entropy_of_adsorption_J_per_mol_K_at_250_C_and_1_bar": -194, "desorption": {"log10_rate_constant_per_second": {"r²SCAN+rVV10": [12.2, "at once", "at once"], "rev-vdW-DF2": ["at once", "at once", "at once"], "optB88-vdW": [10.1, 11.6, 12.7], "HSE06-D3(BJ)": [12.3, "at once", "at once"], "ωB97M-V": [11.5, 12.8, "at once"]}}, "log10_share_of_sites_taken_if_it_did_not_react": {"r²SCAN+rVV10": [-8.0, -9.2, -10.0], "rev-vdW-DF2": [-8.8, -9.9, -10.5], "optB88-vdW": [-5.9, -7.5, -8.5], "HSE06-D3(BJ)": [-8.1, -9.3, -10.0], "ωB97M-V": [-7.4, -8.7, -9.5], "spread": [2.9, 2.4, 2.0]}}, "reactions": [{"equation": "Ru(chd)(CO)₃ → Ru(chd)(CO)₂* + CO"}, {"equation": "O–H* + Ru(chd)(CO)₃ → O–Ru(CO)₃(chd·H)*"}, {"equation": "[C₅H₁₃O₂Si]* + Ru(chd)(CO)₃ → [C₅H₁₃O₂Si]Ru(chd)(CO)₂* + CO, where the inhibitor's group is in square brackets", "vibrations": "estimated", "over_its_transition_state_from_the_bound_molecule": {"log10_prefactor_per_second_at_250_C": 12.9, "arrhenius_activation_energy_eV_at_250_C": {"r²SCAN+rVV10": 1.99, "rev-vdW-DF2": 2.02, "optB88-vdW": 1.92, "HSE06-D3(BJ)": 2.03, "ωB97M-V": 1.77}, "log10_rate_constant_per_second": {"r²SCAN+rVV10": [-10.8, -6.3, -3.2], "rev-vdW-DF2": [-11.2, -6.6, -3.4], "optB88-vdW": [-9.9, -5.6, -2.6], "HSE06-D3(BJ)": [-11.2, -6.6, -3.5], "ωB97M-V": [-8.2, -4.2, -1.4], "spread": [3.0, 2.4, 2.1]}}, "log10_reverse_rate_constant_per_second": {"r²SCAN+rVV10": [7.5, 8.3, 8.8], "rev-vdW-DF2": [7.5, 8.3, 8.8], "optB88-vdW": [7.3, 8.1, 8.7], "HSE06-D3(BJ)": [7.0, 7.9, 8.5], "ωB97M-V": [6.2, 7.3, 8.0], "spread": [1.3, 1.0, 0.8]}, "desorption_of_its_by_product": {"log10_rate_constant_per_second": {"r²SCAN+rVV10": ["at once", "at once", "at once"], "rev-vdW-DF2": ["at once", "at once", "at once"], "optB88-vdW": [12.6, 12.9, 13.1], "HSE06-D3(BJ)": ["at once", "at once", "at once"], "ωB97M-V": ["at once", "at once", "at once"]}}, "log10_chance_that_a_colliding_molecule_reacts_before_it_leaves": {"r²SCAN+rVV10": [-23.0, -19.6, -17.3], "rev-vdW-DF2": [-24.2, -20.6, -18.1], "optB88-vdW": [-20.0, -17.2, -15.2], "HSE06-D3(BJ)": [-23.5, -20.0, -17.6], "ωB97M-V": [-19.8, -17.0, -15.1], "spread": [4.4, 3.6, 3.0]}, "log10_rate_per_site_per_second_if_it_were_the_only_reaction": {"r²SCAN+rVV10": [-18.8, -15.5, -13.2], "rev-vdW-DF2": [-20.0, -16.4, -14.0], "optB88-vdW": [-15.8, -13.0, -11.1], "HSE06-D3(BJ)": [-19.3, -15.9, -13.5], "ωB97M-V": [-15.6, -12.8, -11.0], "spread": [4.4, 3.6, 3.0]}}]}}, "on_the_layer_with_one_molecule_missing": {"the_layer_alone": {"room_above_the_roomiest_site_Å": 3.2, "gap_eV": {"r²SCAN+rVV10": 5.54, "HSE06-D3(BJ)": 6.55}, "band_edges_from_the_vacuum_eV": {"r²SCAN+rVV10": {"highest_filled": -6.66, "lowest_empty": -1.12}, "HSE06-D3(BJ)": {"highest_filled": -7.42, "lowest_empty": -0.87}}, "dipole_e_Å": 0.13}, "binding": {"value": {"quantity": "adsorption energy of the whole precursor, which is negative where it binds", "eV": {"r²SCAN+rVV10": -0.71, "HSE06-D3(BJ)": -0.76, "optB88-vdW": -0.98, "rev-vdW-DF2": -0.66, "ωB97M-V": -0.77}, "agreement": "The slab's 5 methods with dispersion agree on the sign, and span 0.32 eV, or 45% of r²SCAN+rVV10's value."}, "held_by": "no bond or hydrogen bond, going by distances", "shortest_distances_Å": {"its O to an inhibitor's H": 2.47}, "height_of_its_Ru_above_the_undisturbed_layer's_highest_heavy_atom_Å": 1.4, "bader_charge_of_the_bound_molecule_e": -0.01}, "reactions": [{"sort": "loss of its CO to the gas", "equation": "Ru(chd)(CO)₃ → Ru(chd)(CO)₂* + CO"}, {"sort": "addition of the face's O–H to its chd ligand and its Ru", "equation": "O–H* + Ru(chd)(CO)₃ → O–Ru(CO)₃(chd·H)*", "outcome": "DFT converged a saddle, which in the learned potential leads from the whole precursor to the products. On the way in between the inhibitors, the potential found no hump that lay above both its own top of the reaction and a level 1.1 eV under the gas.", "values": [{"quantity": "energy of the saddle, from the layer and the gas apart", "eV": {"r²SCAN+rVV10": 0.89, "HSE06-D3(BJ)": 1.08, "optB88-vdW": 0.65, "rev-vdW-DF2": 1.16, "ωB97M-V": 0.73}, "agreement": "The slab's 5 methods with dispersion agree on the sign, and span 0.51 eV, or 57% of r²SCAN+rVV10's value."}, {"quantity": "barrier, from the bound precursor to the saddle", "eV": {"r²SCAN+rVV10": 1.6, "HSE06-D3(BJ)": 1.85, "optB88-vdW": 1.63, "rev-vdW-DF2": 1.82, "ωB97M-V": 1.5}, "agreement": "The slab's 5 methods with dispersion span 0.35 eV, or 22% of r²SCAN+rVV10's value."}, {"quantity": "that top less the same reaction's on the clean face, each from its own reactants apart, in its own cell and at its own best site, which needn't be the same one", "eV": {"r²SCAN+rVV10": 0.97, "HSE06-D3(BJ)": 1.22, "optB88-vdW": 1.0, "rev-vdW-DF2": 1.2, "ωB97M-V": 0.84}, "agreement": "The slab's 5 methods with dispersion agree on the sign, and span 0.38 eV, or 39% of r²SCAN+rVV10's value."}, {"quantity": "reaction energy with all the products on the surface, from the layer and the gas apart", "eV": {"r²SCAN+rVV10": 0.54, "HSE06-D3(BJ)": 0.86, "optB88-vdW": 0.34, "rev-vdW-DF2": 0.89, "ωB97M-V": 0.4}, "agreement": "The slab's 5 methods with dispersion agree on the sign, and span 0.55 eV, or 102% of r²SCAN+rVV10's value."}], "states": [{"state": "the reaction's top", "energy_eV": 0.89, "lengths_Å": {"H93–C165": 1.11, "Ru162–O96": 2.87, "O92–H93": 2.46, "H97–O92": 1.03, "Ru162–C165": 2.69, "O96–H97": 1.5}, "height_of_its_Ru_above_the_undisturbed_layer's_highest_heavy_atom_Å": -0.5, "bonded_neighbours_Å": {"O92": "H97 1.03, Si72 1.61", "H93": "C165 1.11", "O96": "Si74 1.58", "H97": "O92 1.03", "Ru162": "C181 1.81, C179 1.94, C177 1.96, C166 2.19, C167 2.21, C168 2.30", "C165": "H173 1.09, H93 1.11, C166 1.51, C164 1.53"}, "bader_charges_e": {"O92": -1.51, "H93": 0.04, "O96": -1.52, "H97": 0.65, "Ru162": 0.98, "C165": 0.01}, "gap_eV": {"r²SCAN+rVV10": 3.0, "HSE06-D3(BJ)": 4.15}, "dipole_e_Å": 0.7}, {"state": "the products on the surface", "energy_eV": 0.54, "lengths_Å": {"H93–C165": 1.09, "Ru162–O96": 2.21, "O92–H93": 2.71, "H97–O92": 1.0, "Ru162–C165": 3.1, "O96–H97": 1.61}, "height_of_its_Ru_above_the_undisturbed_layer's_highest_heavy_atom_Å": -1.0, "bonded_neighbours_Å": {"O92": "H97 1.00, Si72 1.61", "H93": "C165 1.09", "O96": "Si74 1.60, Ru162 2.21", "H97": "O92 1.00", "Ru162": "C181 1.84, C179 1.92, C177 1.93, C167 2.24, C166 2.26, C168 2.44, O96 2.21", "C165": "H93 1.09, H173 1.09, C166 1.51, C164 1.52"}, "bader_charges_e": {"O92": -1.48, "H93": 0.04, "O96": -1.51, "H97": 0.64, "Ru162": 1.04, "C165": 0.06}, "gap_eV": {"r²SCAN+rVV10": 3.42, "HSE06-D3(BJ)": 4.3}, "dipole_e_Å": 0.44}]}, {"sort": "an attack at a lone pair of the inhibitor's O", "equation": "[C₅H₁₃O₂Si]* + Ru(chd)(CO)₃ → [C₅H₁₃O₂Si]Ru(chd)(CO)₂* + CO"}], "rates": {"celsius": [150, 250, 350], "gas_pressure_Pa": 10, "log10_collisions_with_a_site_per_second": [4.2, 4.2, 4.1], "the_whole_molecule": {"vibrations": "estimated", "entropy_of_adsorption_J_per_mol_K_at_250_C_and_1_bar": -194, "desorption": {"log10_prefactor_per_second_at_250_C": 18.1, "arrhenius_activation_energy_eV_at_250_C": {"r²SCAN+rVV10": 0.6, "rev-vdW-DF2": 0.55, "optB88-vdW": 0.86, "HSE06-D3(BJ)": 0.65, "ωB97M-V": 0.65}, "log10_rate_constant_per_second": {"r²SCAN+rVV10": [10.9, 12.3, "at once"], "rev-vdW-DF2": [11.5, 12.8, "at once"], "optB88-vdW": [7.8, 9.7, 11.1], "HSE06-D3(BJ)": [10.3, 11.8, 12.8], "ωB97M-V": [10.2, 11.8, 12.8], "spread": [3.7, 3.1, null]}}, "log10_share_of_sites_taken_if_it_did_not_react": {"r²SCAN+rVV10": [-6.7, -8.1, -9.1], "rev-vdW-DF2": [-7.3, -8.6, -9.5], "optB88-vdW": [-3.6, -5.6, -7.0], "HSE06-D3(BJ)": [-6.1, -7.6, -8.7], "ωB97M-V": [-6.1, -7.6, -8.6], "spread": [3.7, 3.0, 2.5]}}, "reactions": [{"equation": "Ru(chd)(CO)₃ → Ru(chd)(CO)₂* + CO"}, {"equation": "O–H* + Ru(chd)(CO)₃ → O–Ru(CO)₃(chd·H)*", "note": "By r²SCAN+rVV10 at 150 °C its product mostly falls back, so its rate rests on the assumed further step, and would be higher if that is quicker.", "vibrations": "estimated", "over_its_transition_state_from_the_bound_molecule": {"log10_prefactor_per_second_at_250_C": 11.8, "log10_rate_constant_per_second": {"r²SCAN+rVV10": [-7.1, -3.5, -1.1], "rev-vdW-DF2": [-9.7, -5.6, -2.8], "optB88-vdW": [-7.4, -3.7, -1.2], "HSE06-D3(BJ)": [-10.1, -5.9, -3.1], "ωB97M-V": [-5.9, -2.5, -0.2], "spread": [4.2, 3.4, 2.9]}}, "log10_rate_per_site_per_second_if_it_were_the_only_reaction": {"r²SCAN+rVV10": [-23.1, -21.7, -20.7], "rev-vdW-DF2": [-27.3, -25.1, -23.5], "optB88-vdW": [-20.7, -19.8, -19.1], "HSE06-D3(BJ)": [-26.9, -24.8, -23.3], "ωB97M-V": [-21.4, -20.3, -19.5], "spread": [6.6, 5.3, 4.4]}}, {"equation": "[C₅H₁₃O₂Si]* + Ru(chd)(CO)₃ → [C₅H₁₃O₂Si]Ru(chd)(CO)₂* + CO, where the inhibitor's group is in square brackets", "vibrations": "estimated", "over_its_transition_state_from_the_bound_molecule": {"log10_prefactor_per_second_at_250_C": 13.1, "log10_rate_constant_per_second": {"r²SCAN+rVV10": [-8.9, -4.7, -1.8], "rev-vdW-DF2": [-9.1, -4.9, -2.0], "optB88-vdW": [-8.9, -4.7, -1.8], "HSE06-D3(BJ)": [-9.6, -5.2, -2.3], "ωB97M-V": [-7.0, -3.2, -0.5], "spread": [2.6, 2.0, 1.8]}}, "log10_rate_per_site_per_second_if_it_were_the_only_reaction": {"r²SCAN+rVV10": [-15.5, -12.8, -10.9], "rev-vdW-DF2": [-16.5, -13.5, -11.5], "optB88-vdW": [-12.4, -10.3, -8.8], "HSE06-D3(BJ)": [-15.6, -12.9, -11.0], "ωB97M-V": [-13.0, -10.8, -9.2], "spread": [4.1, 3.2, 2.7]}}]}}, "run_times": ["annealing of the layer with the learned potential PET-MAD and D3(BJ), 2 runs (161 to 181 atoms): 995 to 1,397 s each on 16 vCPUs (AMD EPYC, Intel Xeon).", "search for the precursor's poses on the layer with the learned potential PET-MAD and D3(BJ), 2 runs (182 to 202 atoms): 716 to 1,077 s each on 16 vCPUs (AMD EPYC, Intel Xeon).", "search for the precursor's reaction in the layer with the learned potential PET-MAD and D3(BJ), 6 runs (182 to 202 atoms): 2,623 to 3,997 s each on 16 vCPUs (AMD EPYC, Intel Xeon).", "r²SCAN+rVV10 relaxation of a molecule in the DFT code, with the learned potential PET-MAD choosing the steps, 2 runs (2 to 21 atoms): 14 to 39 s each on 8 vCPUs (AMD EPYC).", "r²SCAN+rVV10 single point of a molecule in the DFT code, with a search for lower electronic states, 2 runs (2 to 21 atoms): 18 to 40 s each on 8 vCPUs (AMD EPYC).", "r²SCAN+rVV10 relaxation, with the learned potential PET-MAD choosing the steps, 25 runs (161 to 202 atoms): 30 to 368 s each on 16 vCPUs (AMD EPYC, Intel Xeon).", "anneals by molecular dynamics, and relaxations with a learned potential, and not DFT, 7 runs (182 to 202 atoms): 130 to 193 s each on one shared H100.", "r²SCAN+rVV10 single point, with a search for lower electronic states, 19 runs (161 to 202 atoms): 121 to 498 s each on 16 vCPUs (AMD EPYC, Intel Xeon).", "r²SCAN+rVV10 held relaxation, with the learned potential PET-MAD choosing the steps, 2 runs (202 atoms): 120 to 328 s each on 16 vCPUs (Intel Xeon).", "r²SCAN+rVV10 search for a saddle in the DFT code, with the learned potential PET-MAD choosing the steps, 8 runs (182 to 202 atoms): 95 to 1,011 s each on 16 vCPUs (AMD EPYC, Intel Xeon).", "rev-vdW-DF2 single point, with a search for lower electronic states, 4 runs (161 to 182 atoms): 43 to 71 s each on 16 vCPUs (AMD EPYC).", "optB88-vdW single point, with a search for lower electronic states, 4 runs (161 to 182 atoms): 45 to 107 s each on 16 vCPUs (AMD EPYC, Intel Xeon).", "HSE06-D3(BJ) single point, with a search for lower electronic states, 2 runs (161 to 181 atoms): 14 to 22 s each on one H200.", "ωB97M-V single point, with a search for lower electronic states (181 atoms): 31 s on one H100.", "rev-vdW-DF2 single point of a molecule in the DFT code, with a search for lower electronic states, 2 runs (2 to 21 atoms): 12 to 34 s each on 8 vCPUs (AMD EPYC).", "optB88-vdW single point of a molecule in the DFT code, with a search for lower electronic states, 2 runs (2 to 21 atoms): 10 to 30 s each on 8 vCPUs (AMD EPYC).", "HSE06-D3(BJ) single point of a molecule in the DFT code, with a search for lower electronic states (21 atoms): 9 s on one H200.", "ωB97M-V single point of a molecule in the DFT code, with a search for lower electronic states (21 atoms): 17 s on one H200.", "HSE06-D3(BJ) single point of a molecule in the DFT code, with a search for lower electronic states (2 atoms): 11 s on 8 vCPUs (AMD EPYC).", "ωB97M-V single point of a molecule in the DFT code, with a search for lower electronic states (2 atoms): 28 s on 8 vCPUs (AMD EPYC).", "rev-vdW-DF2 single points on 6 structures in the DFT code, with a search for lower electronic states (202 atoms): 900 s on 16 vCPUs (Intel Xeon).", "optB88-vdW single points on 6 structures in the DFT code, with a search for lower electronic states (202 atoms): 325 s on 16 vCPUs (AMD EPYC).", "HSE06-D3(BJ) single points on 6 structures in the DFT code, with a search for lower electronic states (202 atoms): 4,661 s on 16 vCPUs (Intel Xeon).", "ωB97M-V single points on 6 structures in the DFT code, with a search for lower electronic states (202 atoms): 8,116 s on 16 vCPUs (AMD EPYC).", "HSE06-D3(BJ) single point, with a search for lower electronic states, 2 runs (161 to 182 atoms): 213 to 239 s each on 16 vCPUs (AMD EPYC).", "ωB97M-V single point, with a search for lower electronic states, 2 runs (161 to 182 atoms): 682 to 868 s each on 16 vCPUs (AMD EPYC).", "ωB97M-V single point, with a search for lower electronic states (161 atoms): 35 s on one H200.", "rev-vdW-DF2 single points on 9 structures in the DFT code, with a search for lower electronic states (182 atoms): 474 s on 16 vCPUs (AMD EPYC).", "optB88-vdW single points on 9 structures in the DFT code, with a search for lower electronic states (182 atoms): 467 s on 16 vCPUs (AMD EPYC).", "HSE06-D3(BJ) single points on 9 structures in the DFT code, with a search for lower electronic states (182 atoms): 4,603 s on 16 vCPUs (Intel Xeon).", "a run of the DFT code that needed more memory (180 atoms): 13,323 s on 16 vCPUs (Intel Xeon).", "ωB97M-V single points on 9 structures in the DFT code, with a search for lower electronic states (182 atoms): 4,912 s on 32 vCPUs (AMD EPYC).", "r²SCAN+rVV10 force constants by finite differences in the DFT code, 2 runs (182 atoms): 899 to 2,663 s each on 16 vCPUs (AMD EPYC, Intel Xeon).", "r²SCAN+rVV10 force constants by finite differences in the DFT code (21 atoms): 882 s on 8 vCPUs (AMD EPYC)."]}